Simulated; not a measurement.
{"formula": "BiRuTe", "space_group": "P2_1/c", "property": "band gap", "method": {"name": "HSE06, without phonons or spin–orbit coupling, but for the values that name the coupling", "program": "dft"}, "notes": ["HSE06's band edges were sought on its k-mesh, at points where the ground state's bands lie at or near their edges, and where its own levels pointed to a narrower gap. So a place that symmetry doesn't fix is usually taken from those bands, and is only rough.", "The change that spin–orbit coupling makes to the gap is from HSE06 made self-consistent with it.", "Coordinates of k are in the reciprocal axes of the conventional cell."], "structure": {"cell": {"a": 6.806, "b": 6.679, "c": 6.845, "beta": 114.38}, "sites": [["Bi", "4e", 0.1407, 0.143, 0.3797], ["Ru", "4e", 0.286, 0.5067, 0.2963], ["Te", "4e", 0.349, 0.6363, 0.6758]], "relaxed_in": "r²SCAN", "starting_structure": "a calculated one, made by putting other elements into a structure from the Materials Project or the Crystallography Open Database and relaxing it with the learned potential PET-OMat"}, "values": {"band_gap_eV": 0.82, "gap_type": "indirect", "valence_top_at": "near k = (0.56, 0, −0.22)", "conduction_bottom_at": "near k = (0.4, 0.47, −0.56)", "least_direct_gap_eV": 1.02, "least_direct_gap_at": "near k = (0.4, 0.47, −0.56)", "band_gap_with_spin_orbit_eV": 0.76, "least_direct_gap_with_spin_orbit_eV": 0.84}, "ground_state": {"method": "r²SCAN", "program": "dft", "energy_above_hull_meV_per_atom": 0, "band_gap_eV": 0.44, "band_gap_with_spin_orbit_eV": 0.41, "magnetic_order": "none"}, "notes_on_the_results": {"notes": ["The coupling changes the ground state's gap, and its direct gaps on average, by so little that the bands are taken not to be inverted by it."], "on_the_method": {"known_error": "In our tests on 13 compounds of Ru, Rh or Os without moments, to which it gave under 2.3 eV, HSE06's gap was always wider than the measured one, by 0.35 eV on average."}}, "run_times": {"this_property": ["HSE06 single point with band energies, 3 runs (12 atoms): from 35 s (20 k-points, bands at 13 k-points) to 57 s (56 k-points, bands at 11 k-points) on 16 vCPUs (AMD EPYC), summing to 2.4 min.", "HSE06 single point, 3 runs (12 atoms): from 35 s (20 k-points) to 3.2 min (56 k-points) on 16 vCPUs (AMD EPYC), summing to 5.2 min.", "HSE06+SOC single point with band energies (12 atoms, 36 k-points, bands at 4 k-points): 4.4 min on 32 vCPUs (AMD EPYC).", "Together these used 4.4 vCPU-hours."]}}